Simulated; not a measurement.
{"formula": "SrAl2TiO6", "space_group": "C2/c", "property": "Bader charges", "method": {"name": "r²SCAN, with Bader's analysis of the density", "program": "our DFT code", "known_error": "In our tests on over 100 crystals, our DFT code's and VASP's mean charges of an element differed by 0.01 e in the median, and by about 0.3 e at most, in perchlorates, where our DFT code's match a calculation with all the electrons."}, "notes": ["Sites are numbered by element in the order of the structure's list, and are given only where an element's atoms differ by 0.05 e or more.", "A Bader charge is not an oxidation state: in a salt it's usually smaller, and in an alloy it also counts how the atoms share the space.", "Our own script averages the atoms' charges, and gives any maximum of the density on a bond between two like atoms of a non-metal or metalloid to those atoms.", "The remaining notes are on the crystal's structure and ground state.", "In a wide-gap oxide of Ti, V, Nb, Ta, Mo or W, the gap in r²SCAN is typically 0 to 15% below the measured edge of absorption, by our tests."], "structure": {"cell": {"a": 8.649, "b": 11.055, "c": 6.124, "beta": 115.66}, "sites": [["Sr", "4e", 0, 0.1077, 0.25], ["Al", "8f", 0.1263, 0.4278, 0.1646], ["Ti", "4e", 0, 0.7998, 0.25], ["O", "8f", 0.0904, 0.275, 0.0427], ["O", "8f", 0.1203, 0.4545, 0.4559], ["O", "8f", 0.1374, 0.089, 0.7014]], "relaxed_in": "r²SCAN", "starting_structure": "a calculated one from the Alexandria database"}, "values": {"mean_charges_e": {"Sr": 1.65, "Al": 2.58, "Ti": 2.24, "O": -1.51}, "charges_of_unlike_sites_e": {"O1": -1.41, "O2": -1.71, "O3": -1.4}, "mean_basin_volumes_Å3": {"Sr": 17.3, "Al": 3.4, "Ti": 8.5, "O": 16.5}}, "ground_state": {"method": "r²SCAN", "program": "our DFT code", "energy_above_hull_meV_per_atom": 105, "magnetic_order": "none"}, "run_times": {"this_property": ["Our DFT code, r²SCAN single point with Bader charges (20 atoms, 150 k-points): 14 s on 16 vCPUs (AMD EPYC)."]}}